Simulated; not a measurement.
{"formula": "Y4MgZn2Ga", "space_group": "R-3m", "property": "plasma frequency and Fermi velocity", "method": {"name": "r²SCAN", "program": "The DFT code and BoltzTraP2 26.3.1", "known_error": "In our tests on 28 metals, its plasma frequencies missed the measured ones by 13% in the median and were mostly too high, most of all in the magnets Fe and FeSn, at 1.7 and 2.6 times the measured."}, "notes": ["BoltzTraP2 interpolated the bands from 132 irreducible k-points. The sums over the Fermi surface are at 300 K, without spin–orbit coupling. The plasma frequency is Drude's, unscreened. All electrons are taken to have one mean free path λ, which isn't calculated. Correlations that make electrons heavier are left out."], "structure": {"cell": {"a": 5.115, "c": 25.206}, "sites": [["Y", "6c", 0, 0, 0.1297], ["Y", "6c", 0, 0, 0.3809], ["Mg", "3a", 0, 0, 0], ["Zn", "6c", 0, 0, 0.2601], ["Ga", "3b", 0, 0, 0.5]], "relaxed_in": "r²SCAN", "starting_structure": "a calculated one from the Alexandria database"}, "values": {"plasma_frequency_eV": 3.05, "rms_fermi_velocity_1e5_m_per_s": 3.27, "resistivity_times_mean_free_path_1e-16_ohm_m2": 19.5, "lowest_plasma_frequency_eV": 2.94, "highest_plasma_frequency_eV": 3.11, "resistivity_times_mean_free_path_along_best_axis_1e-16_ohm_m2": 18.7, "resistivity_times_mean_free_path_along_worst_axis_1e-16_ohm_m2": 21.3}, "ground_state": {"method": "r²SCAN", "program": "dft", "energy_above_hull_meV_per_atom": 36, "magnetic_order": "none"}, "notes_on_the_results": {"notes": ["The plasma frequency is 3.11 eV in the ab plane and 2.94 along c, with a root mean square of 3.05. On their own k-mesh, these sums have 0.79 states per eV and atom at the Fermi level.", "The resistivity times λ is 18.7 × 10⁻¹⁶ Ω m² in the ab plane and 21.3 along c, with a harmonic mean of 19.5."]}, "run_times": {"this_property": ["r²SCAN single point with band energies (8 atoms, 256 k-points, bands at 58 k-points): 13 s on 4 vCPUs (AMD EPYC).", "r²SCAN single point with band energies, 2 runs (8 atoms, 256 k-points): 9 s (bands at 132 k-points) and 13 s (bands at 320 k-points) on 16 vCPUs (AMD EPYC).", "BoltzTraP2, band interpolation and Boltzmann transport, 2 runs (8 atoms, 6 bands): 4 s (58 irreducible k-points) and 4 s (132 irreducible k-points) on 4 vCPUs (AMD EPYC).", "Together these used 7.3 vCPU-minutes."]}}